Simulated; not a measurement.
{"formula": "Cu2InAlS4", "space_group": "I-42m", "property": "electronic permittivity and Born charges", "method": {"name": "HSE06 perturbation theory, with the ions held, on the structure from r²SCAN", "program": "dft", "known_error": "In our tests of HSE06 on 19 crystals without moments, the electronic permittivity was typically 2% from the measured one, and at worst 35% too low."}, "notes": ["The structure's stability wasn't tested in HSE06.", "The remaining notes are on the crystal's structure and ground state.", "r²SCAN puts Cu's and Ag's filled d levels too high, so such a compound's gap is typically 0.6 to 1.1 eV too narrow, and can close."], "caution": "Some of these results are doubtful; see the notes after them.", "structure": {"cell": {"a": 5.416, "c": 10.736}, "sites": [["Cu", "4d", 0, 0.5, 0.25], ["In", "2a", 0, 0, 0], ["Al", "2b", 0, 0, 0.5], ["S", "8i", 0.2324, 0.2324, 0.3688]], "relaxed_in": "r²SCAN", "starting_structure": "a calculated one from the Alexandria database"}, "values": {"electronic_permittivity": null, "refractive_index": null, "principal_refractive_indices": null, "birefringence": null, "reflectance_below_the_gap": null, "electronic_polarisability_Å3_per_formula_unit": null, "electronic_permittivity_tensor": null, "born_charges_e": null}, "ground_state": {"method": "r²SCAN", "program": "dft", "energy_above_hull_meV_per_atom": 4, "magnetic_order": "none"}, "notes_on_the_results": {"notes": ["The numbers that follow are only as calculated, and are too unsure to count as results. The response to a field didn't converge with the k-points of our usual mesh, and no finer one was run.", "Electronic permittivity ε∞, with the ions held: 5.87 in the plane of a and b and 5.95 along c, with a mean of 5.90. Well below the gap and above the vibrations, the mean gives a refractive index of 2.428, and the birefringence is 0.017, with the higher index for a field along c.", "Born charges in e, as means over directions: Cu +0.75, In +2.95, Al +2.58, S −1.76 (principal values −2.42, −1.63 and −1.23).", "Where the gap without exact exchange is narrow or closed, as it is here, HSE06's electronic permittivity can be far off."]}, "run_times": {"this_property": ["HSE06 single point (8 atoms, 75 k-points): 34 s on 16 vCPUs (Intel Xeon).", "HSE06 DFPT permittivity and Born charges with their ground state (8 atoms, 75 k-points): 6.5 min on 16 vCPUs (AMD EPYC).", "Together these used 1.9 vCPU-hours."]}}